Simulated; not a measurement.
{"subject": "Segregation of Ir in place of Al to the coincidence interface of IrAl(110) with Ta-terminated WC-type TaN(0001)", "series": ["Guests in place of Al at the coincidence interface of IrAl(110) with Ta-terminated WC-type TaN(0001), in which the guest changes", "Ir in place of Al at the interfaces of IrAl (CsCl type), in which the other material or the faces that meet changes"], "method": "Plane-wave PAW r²SCAN, at a cutoff of 570 eV, with no spin–orbit coupling, zero-point energy or entropy. The periodic cell has 220 sites and one guest for every 1.14 nm² of the interface, 9.9 Å from its images. Its size is fixed, and its second interface, whose atoms are held, is 13.0 Å away across the IrAl. The learned potential PET-MAD proposed forms at the interface from 80 starts. r²SCAN relaxed 7 of those forms, mostly the likeliest to be lowest. The perfect crystal, in a cell of 128 sites, was searched likewise. A guest beside a vacancy wasn't tried, and a large one may lie lower there. Nor was it tried on the sites of the TaN or inside that, where it may lie lower. Relaxations ran to 0.015 eV/Å, looser than the program's default, on 4 k-points with a Gaussian smearing of 0.25 eV. Each energy is a single point on 21 k-points, at a smearing of 0.15 eV, with a search for lower electronic states, extrapolated to no smearing. In those the program solves a few k-points and interpolates to the rest, which isn't its default, and the search's trials take a coarser mesh. The other cells' meshes are about as dense. The other methods are such single points on r²SCAN's lowest structures, scaled to their own volume of IrAl: PBEsol (480 eV, lengths × 0.9984) and RPBE (480 eV, lengths × 1.0128). Neighbours are an element's atoms up to 1.25 times as far as its nearest. A Bader charge is left out where the program warned that the basins are ill-defined. A segregation energy is a form's energy less that of the guest's lowest form in the perfect crystal, so a negative one means that the interface binds it. Whether the guest would dissolve or precipitate isn't tested.", "known_errors": "In our tests on 6 cases at interfaces, twice the area moved the lowest segregation energy by 0.04 eV on average (8% of the mean size, and at most 0.11 eV), and the change in the work of separation by 0.07 eV on average (8% of the mean size, and at most 0.18 eV). Harder searches on other potentials found a form over 0.05 eV lower, in the bulk or at the interface, in none of 20 random cases, and on the faces in 4 of 20. None of those tests had a compound wire or SiO2. Perfect IrAl is barely stable against vacancies, and in r²SCAN slightly unstable. ", "lab_check": "Too few measurements could be compared to pass or fail our segregation energies at interfaces. Against the only one, a loosely measured enthalpy at Al's interface with Al₂O₃, r²SCAN bound the guest too weakly, by 57% of the measured size.", "clean_interface": {"method": "r²SCAN", "surface_cells_of_wire_and_partner": [9, 16], "angle_between_their_shortest_lattice_vectors_deg": 5.9, "wire_strain_percent": 0, "partner_principal_strains_percent": [-0.4, -4.2], "wire_thickness_A": 13.0, "partner_thickness_A": 11.1, "wire_atoms_in_a_full_layer": 18, "wire_atoms_added_at_the_interface": 0, "wires_outer_layers": [{"atoms": 18, "spacing_from_the_partners_first_layer_A": 2.38}], "pairs_across_the_interface": {"Al-N": {"shortest_A": 3.87}, "Al-Ta": {"shortest_A": 2.74, "within_3.49_A": {"pairs_per_nm2": 24.5, "mean_A": 2.96}}, "Ir-N": {"shortest_A": 3.82}, "Ir-Ta": {"shortest_A": 2.73, "within_3.73_A": {"pairs_per_nm2": 27.2, "mean_A": 3.01}}}, "work_of_separation_J_m2": 4.76, "work_of_parting_one_layer_within_the_wire_J_m2": 3.9, "found_by": "learned potentials' searches over translations and the number of the wire's formula units, with the lowest forms relaxed in r²SCAN. The orientation and termination were chosen, and the interface was kept sharp."}, "in_the_perfect_crystal": [{"form": "in place of Al", "r²SCAN": {"site_without_the_guest": {"neighbours": "8 Ir at a mean 2.59 Å and 6 Al at a mean 2.99 Å", "Voronoi_volume_A3": 13.4}, "guest_to_neighbours_A": {"Ir": [2.66, 2.66, 2.66, 2.66, 2.66, 2.66, 2.66, 2.66], "Al": [2.95, 2.95, 2.95, 2.95, 2.95, 2.95]}, "guest_Voronoi_volume_A3": 14.0, "largest_move_of_the_host_A": 0.07, "guest_Bader_charge_e": -0.45}}], "at_the_interface": [{"form": "in place of Al, 1.2 Å from the plane", "such_places_per_nm2": 0.88, "r²SCAN": {"site_without_the_guest": {"neighbours": "6 Ir at a mean 2.62 Å, 3 Ta at a mean 2.90 Å and 4 Al at a mean 2.99 Å", "Voronoi_volume_A3": 14.6}, "guest_off_that_site_A": 0.35, "guest_to_neighbours_A": {"Ta": [2.53, 2.66, 2.68], "Ir": [2.65, 2.68, 2.73, 2.73, 2.89, 2.97], "Al": [2.85, 2.99, 3.21, 3.28]}, "guest_Voronoi_volume_A3": 15.0, "largest_move_of_the_host_A": 0.14, "guest_Bader_charge_e": -0.83, "segregation_energy_eV": -2.52}}, {"form": "in place of Al, 1.2 Å from the plane", "such_places_per_nm2": 0.88, "r²SCAN": {"site_without_the_guest": {"neighbours": "6 Ir at a mean 2.63 Å, 3 Ta at a mean 2.91 Å and 4 Al at a mean 3.00 Å", "Voronoi_volume_A3": 14.8}, "guest_off_that_site_A": 0.37, "guest_to_neighbours_A": {"Ta": [2.53, 2.61, 2.77], "Ir": [2.66, 2.67, 2.73, 2.76, 2.85, 2.97], "Al": [2.83, 3.07, 3.16, 3.28]}, "guest_Voronoi_volume_A3": 15.1, "largest_move_of_the_host_A": 0.16, "guest_Bader_charge_e": -0.81, "segregation_energy_eV": -2.46}}, {"form": "in place of Al, 1.2 Å from the plane", "such_places_per_nm2": 0.88, "r²SCAN": {"site_without_the_guest": {"neighbours": "6 Ir at a mean 2.60 Å, 3 Ta at a mean 2.91 Å and 4 Al at a mean 2.98 Å", "Voronoi_volume_A3": 14.4}, "guest_off_that_site_A": 0.4, "guest_to_neighbours_A": {"Ta": [2.53, 2.61, 2.71], "Ir": [2.64, 2.7, 2.7, 2.71, 2.93, 2.96], "Al": [2.88, 2.93, 3.26, 3.27], "N": [3.49, 4.35]}, "guest_Voronoi_volume_A3": 14.9, "largest_move_of_the_host_A": 0.25, "guest_Bader_charge_e": -0.84, "segregation_energy_eV": -2.31}}, {"form": "in place of Al, 1.2 Å from the plane (the roomiest site)", "such_places_per_nm2": 0.88, "r²SCAN": {"site_without_the_guest": {"neighbours": "6 Ir at a mean 2.62 Å, 3 Ta at a mean 2.97 Å and 4 Al at a mean 3.01 Å", "Voronoi_volume_A3": 14.8}, "guest_off_that_site_A": 0.4, "guest_to_neighbours_A": {"Ta": [2.54, 2.56, 2.91], "Ir": [2.63, 2.69, 2.72, 2.74, 2.83, 2.96], "Al": [2.84, 3.13, 3.16, 3.27]}, "guest_Voronoi_volume_A3": 15.1, "largest_move_of_the_host_A": 0.23, "guest_Bader_charge_e": -0.79, "segregation_energy_eV": -2.21}}, {"form": "in place of Al, 1.2 Å from the plane", "such_places_per_nm2": 0.88, "r²SCAN": {"site_without_the_guest": {"neighbours": "6 Ir at a mean 2.61 Å, 3 Ta at a mean 2.96 Å and 4 Al at a mean 3.01 Å", "Voronoi_volume_A3": 14.7}, "guest_off_that_site_A": 0.31, "guest_to_neighbours_A": {"Ta": [2.49, 2.63, 3.09], "Ir": [2.63, 2.66, 2.67, 2.74, 2.85, 2.88], "Al": [3.0, 3.0, 3.15, 3.24]}, "guest_Voronoi_volume_A3": 15.1, "largest_move_of_the_host_A": 0.1, "guest_Bader_charge_e": -0.75, "segregation_energy_eV": -1.91}}, {"form": "in place of Al, 1.2 Å from the plane", "such_places_per_nm2": 0.88, "r²SCAN": {"site_without_the_guest": {"neighbours": "6 Ir at a mean 2.59 Å, 3 Ta at a mean 2.94 Å and 4 Al at a mean 2.97 Å", "Voronoi_volume_A3": 14.3}, "guest_off_that_site_A": 0.44, "guest_to_neighbours_A": {"Ta": [2.52, 2.57, 2.81], "Ir": [2.63, 2.67, 2.68, 2.74, 2.92, 2.98], "Al": [2.87, 2.95, 3.24, 3.31]}, "guest_Voronoi_volume_A3": 14.9, "largest_move_of_the_host_A": 0.28, "guest_Bader_charge_e": -0.86, "segregation_energy_eV": -1.85}}, {"form": "in place of Al, 3.3 Å from the plane (the tightest site)", "such_places_per_nm2": 0.88, "r²SCAN": {"site_without_the_guest": {"neighbours": "8 Ir at a mean 2.59 Å and 6 Al at a mean 2.99 Å", "Voronoi_volume_A3": 13.4}, "guest_off_that_site_A": 0.41, "guest_to_neighbours_A": {"Ir": [2.6, 2.62, 2.64, 2.64, 2.7, 2.72, 2.8, 2.94], "Al": [2.63, 2.65, 2.88, 3.16, 3.21, 3.26]}, "guest_Voronoi_volume_A3": 14.2, "largest_move_of_the_host_A": 0.57, "segregation_energy_eV": -0.12}}], "lowest_form": {"segregation_energy_eV": {"r²SCAN": -2.52, "PBEsol": -2.38, "RPBE": -2.25}, "agreement": "The methods agree on the sign. In r²SCAN, PBEsol and RPBE the interface binds the guest. They span 0.27 eV, or 11% of the largest."}, "structure": {"about": "The lowest form at the interface, relaxed in r²SCAN, in Å, from the guest outwards. The interface is normal to z.", "cell": [[8.981, 4.234, 0.0], [-8.981, 8.467, 0.0], [-0.547, 1.34, 24.128]], "atoms": "Ir 0.00 0.00 0.00; Ta 1.22 -0.82 2.06; Ir -1.32 2.26 -0.42; Ta 0.03 1.80 1.96; Ta -1.62 -0.58 2.05; Ir -1.47 -2.22 -0.31; Ir 1.57 2.20 -0.39; Ir 1.55 -2.22 -0.32; Al -2.82 0.03 -0.37; Ir -1.39 0.00 -2.53; Ir 1.59 -0.01 -2.50; Al 2.97 -0.01 -0.35; Al 0.09 -2.12 -2.42; Al 0.13 2.10 -2.51; N -0.16 0.14 3.49; Ta 2.86 1.56 2.00; Ta -0.56 -3.22 2.02; Ta -2.82 2.01 1.97; Al 0.19 4.29 -0.40; Al 0.15 -4.31 -0.40; Al -2.89 -2.14 -2.44; Al -2.84 2.11 -2.53; N 2.65 -0.10 3.52; N 0.94 -2.50 3.50; Al 3.09 -2.14 -2.44; Al 3.11 2.10 -2.47; N 1.50 2.52 3.47; N -1.86 -2.23 3.51; Ta 2.19 -3.49 2.00; Ta 3.97 -1.09 2.03; Al 0.12 -0.03 -4.61; N -2.98 0.41 3.50; N -1.33 2.76 3.45; Ir -4.29 2.14 -0.39; Ta -3.32 -2.94 2.02; Ta -4.44 -0.29 2.01; Ir -4.44 -2.09 -0.32; Ta 1.66 4.18 2.00; Ta -1.19 4.41 1.99; Ir -4.36 0.00 -2.54; Al -2.79 4.26 -0.42; Ir 4.62 -2.18 -0.38; Ta 1.13 -0.83 4.94; Ir -1.39 -4.26 -2.52; Ir -1.35 4.23 -2.60; Ir 1.64 4.23 -2.57; Ir 4.59 -0.03 -2.50; Ir 1.63 -4.27 -2.54; Ta 0.00 1.81 4.92; Ta -1.68 -0.57 4.94; Ir -1.38 -2.15 -4.61; Ir -1.37 2.10 -4.67; Ir 1.61 -2.15 -4.60; Ir 1.62 2.10 -4.64; Al 3.21 -4.28 -0.43; Al -2.86 -0.03 -4.62; Al 3.10 -0.03 -4.58; N 3.72 -2.77 3.48; Al -5.84 0.02 -0.37; Ta 2.81 1.55 4.93; Ta -0.56 -3.22 4.93; N 4.32 2.27 3.48; Ta -2.81 2.07 4.91; Al 6.04 -0.06 -0.36; N -0.77 -4.90 3.48; N -4.15 3.02 3.44; N 0.34 5.15 3.47; Al 0.12 -4.26 -4.61; Al 0.13 4.21 -4.66; Ta 0.46 -5.95 1.98; N -0.19 0.14 6.39; Ta 3.93 -1.10 4.94; Ta -5.69 2.25 1.96; Ta 2.24 -3.49 4.92; N 5.43 -0.38 3.50; Ta 4.98 -3.80 2.01; Ta -3.37 -2.95 4.94; Ta 1.67 4.18 4.91; Ta -4.49 -0.31 4.92; Al -5.83 2.10 -2.54; Ir -4.37 -2.14 -4.61; Ta -1.14 4.44 4.91; Ir -4.36 2.09 -4.67; Ir 4.63 -4.26 -2.57; N -5.81 0.66 3.47; Al 0.15 -6.36 -2.53; Ir 4.61 -2.14 -4.62; Ir -1.37 -0.03 -6.73; N -2.47 5.41 3.47; Al -2.86 4.21 -4.66; Ir 1.62 -0.03 -6.71; N 2.62 -0.12 6.39; N 0.93 -2.51 6.39; Al 6.11 -2.14 -2.49; N 1.49 2.52 6.38; N -1.88 -2.24 6.39; Al 3.12 -4.26 -4.64; Al 0.13 -2.15 -6.71; N -3.00 0.40 6.38; N -1.32 2.78 6.37; Al 0.12 2.09 -6.76; Ta 6.70 -1.42 2.00; Al -5.86 -0.02 -4.65; Ir -7.26 2.12 -0.42; Al -2.86 -2.15 -6.72; Al 6.10 -0.03 -4.60; Al -2.87 2.08 -6.78; Al 3.12 -2.15 -6.72; Al 3.12 2.09 -6.74; Ta -5.63 2.33 4.90; Ta -3.94 4.71 4.91; N 3.74 -2.77 6.38; Ta 1.11 -0.84 7.85; Ir 7.67 -2.14 -0.43; N 4.29 2.26 6.39; Ir -4.36 -0.03 -6.76; Ta -0.02 1.81 7.84; Ta -1.70 -0.58 7.85; N -0.75 -4.89 6.37; Ir -1.37 -4.27 -6.72; Ir -1.38 4.21 -6.78; Ir 1.62 4.20 -6.78; Ir 4.61 -0.03 -6.71; Ir 1.62 -4.27 -6.74; N -4.13 3.04 6.36; N 0.36 5.16 6.36; N 5.42 -0.39 6.38; N -6.96 3.29 3.44; Ta 6.73 -1.37 4.92; Ta 2.79 1.54 7.85; Ta -0.56 -3.21 7.84; Ta -2.82 2.07 7.83; N -5.81 0.66 6.37; N -2.44 5.43 6.37; Ta 3.93 -1.10 7.84; Al 0.14 -0.04 -8.85; Ta 2.25 -3.48 7.83; Ir -7.35 2.09 -4.67; Ta 1.67 4.19 7.83; Ta -4.51 -0.31 7.84; Ta -1.13 4.46 7.82; Ir -1.35 -2.16 -8.79; Ir 7.61 -2.14 -4.65; Ir 1.63 -2.14 -8.80; Al -5.87 2.08 -6.78; Ir -1.38 2.08 -8.86; Ir 1.63 2.07 -8.84; Ir 4.61 -4.26 -6.76; N -0.22 0.13 9.28; Al 0.12 -6.38 -6.77; Al -2.86 -0.04 -8.89; Al 6.11 -2.15 -6.74; Al 3.14 -0.03 -8.84; N 2.61 -0.12 9.28; N 0.94 -2.51 9.30; Ta 5.61 1.28 7.85; N 1.46 2.51 9.31; N -1.88 -2.26 9.30; N -3.03 0.39 9.28; N -1.33 2.79 9.28; Al 0.13 -4.26 -8.87; Al 0.10 4.19 -8.95; Ta -5.61 2.34 7.81; Ta -3.93 4.73 7.82; N -6.93 3.31 6.36; Ir -4.34 -2.17 -8.81; Ta -8.43 2.59 4.91; Ir -4.39 2.08 -8.88; Ir 4.61 -2.14 -8.83; Al -2.89 4.19 -8.93; Al 3.10 -4.27 -8.90; N 3.76 -2.75 9.28; Ta 6.74 -1.36 7.82; N -0.72 -4.87 9.25; N 4.27 2.23 9.31; N -4.11 3.07 9.25; N 0.38 5.19 9.25; Al -5.88 -0.04 -8.94; N 5.44 -0.38 9.27; Al 6.13 -0.03 -8.85; Ta 1.10 -0.84 10.75; Ta -1.75 -0.61 10.76; Ta -0.09 1.73 10.78; N -5.82 0.67 9.26; Ir -1.30 -0.07 -10.94; N -2.42 5.46 9.26; Ir 1.70 -0.04 -10.95; Al 0.15 2.03 -10.99; Al 0.17 -2.13 -10.99; Ta 2.72 1.47 10.79; Ta -0.53 -3.24 10.77; Ta -2.84 2.03 10.75; Ta 3.96 -1.07 10.74; Al -2.78 -2.14 -10.97; Ta 2.30 -3.48 10.76; Al -2.89 2.05 -11.01; Al 3.20 2.05 -10.96; Al 3.11 -2.13 -11.00; Ta 1.64 4.19 10.73; Ta -4.56 -0.35 10.74; Ta -1.11 4.48 10.73; Ir -7.38 2.08 -8.88; Ta -8.41 2.61 7.81; Ir -4.35 -0.09 -11.00; Ir -1.36 -4.22 -11.00; Ir 7.59 -2.14 -8.86; Ir 1.58 -4.21 -11.01; Ir -1.47 4.21 -11.06; Ir 1.55 4.16 -11.07; Ir 4.67 -0.01 -10.98; N -6.90 3.34 9.24; Ta 5.59 1.23 10.78; Ta -5.56 2.34 10.72; Ta -3.87 4.74 10.74; Ir 4.54 -4.23 -11.04; Al -5.93 2.08 -11.02; Al 0.05 -6.37 -11.03; Al 6.07 -2.13 -11.01; Ta 6.81 -1.33 10.72; Ta -8.34 2.63 10.70"}, "run_times": ["relaxations with the learned potential PET-MAD, which propose the guest's sites, 2 runs (128 to 220 atoms): 46 to 368 s each on 16 vCPUs (AMD EPYC, Intel Xeon).", "r²SCAN relaxation, 2 runs (128 atoms): 139 to 163 s each on 8 vCPUs (AMD EPYC).", "r²SCAN single point, with a search for lower electronic states, in the DFT code, 2 runs (128 atoms): 34 to 48 s each on one H200.", "PBEsol stresses of the perfect crystal, for its lattice, in the DFT code (2 atoms): 8 s on 16 vCPUs (AMD EPYC).", "PBEsol single point, with a search for lower electronic states, in the DFT code, 2 runs (128 atoms): 142 to 146 s each on 16 vCPUs (AMD EPYC, Intel Xeon).", "RPBE stresses of the perfect crystal, for its lattice, in the DFT code (2 atoms): 8 s on 16 vCPUs (AMD EPYC).", "RPBE single point, with a search for lower electronic states, in the DFT code, 2 runs (128 atoms): 145 to 223 s each on 16 vCPUs (AMD EPYC, Intel Xeon).", "r²SCAN relaxation (220 atoms): 25 s on one H200.", "r²SCAN relaxation, 9 runs (220 atoms): 637 to 1,031 s each on 16 vCPUs (AMD EPYC).", "r²SCAN single point, with a search for lower electronic states, in the DFT code, 8 runs (220 atoms): 1,132 to 2,126 s each on 32 vCPUs (AMD EPYC).", "PBEsol single point, with a search for lower electronic states, in the DFT code, 2 runs (220 atoms): 41 to 49 s each on one H200.", "RPBE single point, with a search for lower electronic states, in the DFT code, 2 runs (220 atoms): 45 to 46 s each on one H200."]}